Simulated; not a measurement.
{"subject": "A step of wet etching: the Si–O bond of Si(CH=CH₂)(CH₃)₂–OSiH₃, attacked in water by HF₂⁻, with 3 further water molecules", "context": "The cluster is a free molecule that stands for one site of a silylated oxide or low-k film, with no lattice to hold it. The etchant is met in buffered and dilute HF. Clusters and etchants are crossed systematically, so this needn't be a workable etch, and one step's rate isn't a film's etch rate.", "cluster_smiles": "C=C[Si:1](C)(C)[O:2][SiH3]", "etchant_smiles": "[F-:3].F", "numbered_atoms": "1 is the centre, 2 leaves it, and 3 or an atom like it attacks. Protons on N, O, S and halogens are free to move, so the names are of the starting forms.", "total_charge": -1, "method": {"search": "A learned potential (OrbMol-v2), with a correction for the solvent that we fitted to DFT, searched at random for the complexes, intermediates and saddles, with protons passing directly or by way of the other molecules. It kept only paths on which the named etchant breaks the named bond, though a water may bind the centre too, and which leave the cluster's other bonds whole. So an attack by another of the molecules, on another bond or on a capping group may be faster. Most of that search ran on a quicker network that we taught to copy the potential, which then refined the lowest. All structures are closed shells, so no path by way of radicals, or of the solid's own electrons and holes, was searched.", "structures_and_vibrations": "B3LYP-D4 in PySCF, in a C-PCM continuum of water with SMD's radii (but at least 2 Å for metals), then converged the lowest candidates, followed each saddle downhill to both its ends by relaxations in short steps, and gave the vibrations, by differences of its forces. Its basis is def2-SVP on H to F, and def2-TZVP on heavier atoms without the main groups' f functions, with diffuse functions on N, chalcogens and halogens. Every structure, vibration and energy here is from DFT or beyond. ", "energies": "Final energies are single points by PySCF, in the def2-TZVPD basis with density fitting, in SMD's continuum of water at 25 °C, with SMD18's radii for Br and I and at least 2 Å for each metal. Elements past Kr have def2's scalar-relativistic core potentials, and there is no other relativity, no spin–orbit coupling and no counterpoise correction. The second continuum is C-PCM, with 1.2 times the van der Waals radii (1.32 Å for H, and at least 2.4 Å for metals) and no surface tensions. The values in a vacuum are on the same structures. There most ions with two or more negative charges don't bind their last electrons, which only the basis holds in. CCSD(T) is a composite estimate of its basis limit in a vacuum, with ωB97M-V's solvation energy added: Hartree–Fock in quadruple zeta, MP2's correlation extrapolated from triple and quadruple zeta (both by PySCF), and Psi4's DLPNO-CCSD(T) less its local MP2 in triple zeta, with its normal cut-offs, but for a tight one on pairs and looser ones on triples. The bases are jun-cc-pV(n+d)Z for H, B to F and Al to Cl, cc-pwCVnZ for the d block, and aug-cc-pwCVnZ less its highest diffuse shell for the heavier p block, with core potentials from Cu on. The d block's outer cores and the heavier p block's d shells are correlated, and other cores are frozen. On 14 small reactions of ours, the local approximation was 0.014 eV (0.6% of their mean size) from canonical CCSD(T) on average, and at most 0.04 eV (3%), and bound every complex a little too weakly.", "charges_and_bond_orders": "Charges, Wiberg's bond orders (both in intrinsic atomic orbitals) and frontier levels are ωB97M-V's in SMD. Atoms are numbered by their lines in that point's own structure, and angles are in degrees.", "free_energies": "A free energy adds to each method's energy the zero-point and thermal terms of a rigid rotor and harmonic oscillator, with Grimme's free-rotor entropy for soft modes, at 1 mol/L. Each state is the lowest arrangement that was found for it, with no symmetry number or entropy of conformers, so values are for one bond. Changes of conformer and of hydrogen bonds, the moves of protons away from an intermediate's centre or within the reactants' and products' complexes, and a metal's uptake of water are all taken to be fast.", "barriers_and_rates": "The barrier is the largest rise in free energy along the path, from the separate reactants, their complex, or any intermediate that is reached before that rise's top. B3LYP-D4, with estimated thermal terms, judges which minima off the path are so reached. But where such a minimum seemed deep enough to raise the barrier, and its way in lay within about 30 kJ/mol of that top, ωB97M-V at 25 °C settles it for all methods. Every method's barrier is along the path that is lowest by ωB97M-V, which needn't be its own lowest. Rates are Eyring's, with no tunnelling or recrossing. The continuum is that of pure water at 25 °C at every temperature, which is a rough stand-in for a hot or concentrated bath, and its own entropy is counted in the energy. Bringing molecules together costs a gas's entropy here, so a barrier from the separate reactants probably grows too fast with temperature, by roughly 15 kJ/mol in 100 K, and these rates give no reliable activation energy."}, "known_errors": "These calculations missed their check against measurements, in every method. On 31 measured rates of molecules in water, ωB97M-V's barriers are 13 kJ/mol (17%) off on average, which is over a hundredfold in rate. It orders 49 of 53 clearly different pairs of molecules' rates rightly, but its differences are about as far off as the measured ones are large. Against 19 etch rates of Si, Ge and their compounds, each taken as one site's barrier, it's 27 kJ/mol (30%) off, and orders only 16 of 21 clear pairs rightly, so it doesn't predict selectivities. Its 22 activation energies are 30 kJ/mol (51%) too low on average. No molecule tested an oxidation, fluoride's attack on Si, or any bond of Si or Ge but Si–O, and nothing tested HfO₂, ZrO₂, a low-k film or any III–V compound but AlN. For Si–O bonds, ωB97M-V's barriers are 13 kJ/mol (19%) too high on average for four methylsiloxanes with H₃O⁺ and OH⁻, but 30 (30%) too low against six etch rates of silica. In our own tests, three new searches in place of the one, with an earlier and less thorough way of following them up, moved 102 barriers by 4 kJ/mol (6%) on average, 13 of them by over 10, and by at most 26. Converging and vibrating the structures again in a triple-zeta basis on every atom moved 21 smaller cases' barriers by 1.2 kJ/mol (1.4%) on average, and by at most 4. The forces leave out the grid's response. Adding it, on a finer grid, moved 34 structures' free energies by 0.3 kJ/mol on average (0.4% of a typical barrier), and by at most 3.", "separate_reactants": {"about": "The zero of every level is the cluster alone at 1 mol/L, and the etchant together with its waters at 1 mol/L, each in the continuum. The etchant's waters are arranged as in a further search, for forms with fewer hydrogen bonds, whose softer vibrations lower the free energy. ", "cluster": {"centre": "Si3", "centre's_charge": 1.57, "centre's_neighbours": [{"atoms": "Si3–O6", "group": "O(Si), which leaves", "length_ang": 1.665, "bond_order": 0.71, "charge": -1.01, "hydrogen_bonds_accepted": 0}, {"atoms": "Si3–C2", "group": "CH(C)", "length_ang": 1.863, "bond_order": 0.8, "charge": -0.58, "angle_from_the_leaving_atom": 108}, {"atoms": "Si3–C4", "group": "CH₃", "length_ang": 1.864, "bond_order": 0.83, "charge": -0.91, "angle_from_the_leaving_atom": 109}, {"atoms": "Si3–C5", "group": "CH₃", "length_ang": 1.861, "bond_order": 0.84, "charge": -0.91, "angle_from_the_leaving_atom": 108}], "highest_filled_eV": -9.855, "lowest_empty_eV": 1.034, "imaginary_modes_counted_as_real_per_cm": ["19i"]}, "etchant_with_its_waters": {"molecules": "HF₂⁻ + 3 H₂O", "highest_filled_eV": -11.33, "imaginary_modes_counted_as_real_per_cm": ["52i"]}}, "mechanism": "associative: the centre takes a new group, and the bond breaks afterwards", "lowest_path_found": [{"point": "the reactants' complex", "molecules": "Si₂C₄H₁₂O + HF₂⁻ + 3 H₂O", "free_energy_at_25_C_kJ_per_mol": {"ωB97M-V": 38.8, "PBE0-D3(BJ)": 34.1, "r²SCAN-D4": 32.4, "LC-ωPBE-D3(BJ)": 39.7, "ωB97M-V in C-PCM": 39.4}, "energy_without_thermal_terms_by_ωB97M-V_kJ_per_mol": -31.3, "centre": "Si3", "centre's_charge": 1.56, "centre's_neighbours": [{"atoms": "Si3–O6", "group": "O(Si), which leaves", "length_ang": 1.678, "bond_order": 0.69, "charge": -0.99, "hydrogen_bonds_accepted": 1}, {"atoms": "Si3–C2", "group": "CH(C)", "length_ang": 1.863, "bond_order": 0.81, "charge": -0.58, "angle_from_the_leaving_atom": 107}, {"atoms": "Si3–C4", "group": "CH₃", "length_ang": 1.863, "bond_order": 0.84, "charge": -0.91, "angle_from_the_leaving_atom": 109}, {"atoms": "Si3–C5", "group": "CH₃", "length_ang": 1.857, "bond_order": 0.85, "charge": -0.9, "angle_from_the_leaving_atom": 108}]}, {"point": "saddle 1", "what": "Between the two ends of its descents, Si3–F8 forms, H30 moves from O12 to F9 and H31 moves from F8 to O12.", "unstable_mode_per_cm": "100i", "that_mode_mostly_changes": ["Si3–F8"], "free_energy_at_25_C_kJ_per_mol": {"ωB97M-V": 85.1, "PBE0-D3(BJ)": 90.5, "r²SCAN-D4": 80.8, "LC-ωPBE-D3(BJ)": 92.7, "ωB97M-V in C-PCM": 87.2}, "energy_without_thermal_terms_by_ωB97M-V_kJ_per_mol": 13.4, "centre": "Si3", "centre's_charge": 1.52, "centre's_neighbours": [{"atoms": "Si3–O6", "group": "O(Si), which leaves", "length_ang": 1.772, "bond_order": 0.54, "charge": -1.01, "hydrogen_bonds_accepted": 1}, {"atoms": "Si3–C2", "group": "CH(C)", "length_ang": 1.883, "bond_order": 0.81, "charge": -0.55, "angle_from_the_leaving_atom": 97}, {"atoms": "Si3–C4", "group": "CH₃", "length_ang": 1.88, "bond_order": 0.84, "charge": -0.88, "angle_from_the_leaving_atom": 96}, {"atoms": "Si3–C5", "group": "CH₃", "length_ang": 1.879, "bond_order": 0.84, "charge": -0.89, "angle_from_the_leaving_atom": 97}, {"atoms": "Si3–F8", "group": "F", "length_ang": 2.181, "bond_order": 0.21, "charge": -0.69, "hydrogen_bonds_accepted": 1, "angle_from_the_leaving_atom": 177}], "other_changing_bonds": [{"atoms": "F8–H31", "length_ang": 1.412, "bond_order": 0.21}, {"atoms": "F9–H30", "length_ang": 1.052, "bond_order": 0.5}, {"atoms": "O12–H30", "length_ang": 1.33, "bond_order": 0.32}, {"atoms": "O12–H31", "length_ang": 1.039, "bond_order": 0.63}]}, {"point": "intermediate 1", "what": "an adduct", "molecules": "Si₂C₄H₁₂OF⁻ + HF + 3 H₂O", "free_energy_at_25_C_kJ_per_mol": {"ωB97M-V": 75.0, "PBE0-D3(BJ)": 82.2, "r²SCAN-D4": 74.4, "LC-ωPBE-D3(BJ)": 83.1, "ωB97M-V in C-PCM": 79.7}, "energy_without_thermal_terms_by_ωB97M-V_kJ_per_mol": 5.0, "centre": "Si3", "centre's_charge": 1.53, "centre's_neighbours": [{"atoms": "Si3–O6", "group": "O(Si), which leaves", "length_ang": 1.908, "bond_order": 0.42, "charge": -0.97, "hydrogen_bonds_accepted": 1}, {"atoms": "Si3–C2", "group": "CH(C)", "length_ang": 1.878, "bond_order": 0.8, "charge": -0.54, "angle_from_the_leaving_atom": 91}, {"atoms": "Si3–C4", "group": "CH₃", "length_ang": 1.877, "bond_order": 0.84, "charge": -0.88, "angle_from_the_leaving_atom": 91}, {"atoms": "Si3–C5", "group": "CH₃", "length_ang": 1.879, "bond_order": 0.84, "charge": -0.88, "angle_from_the_leaving_atom": 90}, {"atoms": "Si3–F9", "group": "F", "length_ang": 1.906, "bond_order": 0.34, "charge": -0.62, "hydrogen_bonds_accepted": 2, "angle_from_the_leaving_atom": 179}]}, {"point": "saddle 2", "what": "Between the two ends of its descents, Si3–O6 breaks and H28 moves from F9 to O6.", "unstable_mode_per_cm": "116i", "that_mode_mostly_changes": ["F9–H28", "O6–H28", "Si3–O6"], "free_energy_at_25_C_kJ_per_mol": {"ωB97M-V": 75.7, "PBE0-D3(BJ)": 85.3, "r²SCAN-D4": 75.6, "LC-ωPBE-D3(BJ)": 83.4, "ωB97M-V in C-PCM": 82.4}, "energy_without_thermal_terms_by_ωB97M-V_kJ_per_mol": 8.6, "centre": "Si3", "centre's_charge": 1.52, "centre's_neighbours": [{"atoms": "Si3–O6", "group": "OH(Si), which leaves", "length_ang": 2.084, "bond_order": 0.3, "charge": -0.92, "hydrogen_bonds_accepted": 0}, {"atoms": "Si3–C2", "group": "CH(C)", "length_ang": 1.87, "bond_order": 0.81, "charge": -0.55, "angle_from_the_leaving_atom": 90}, {"atoms": "Si3–C4", "group": "CH₃", "length_ang": 1.875, "bond_order": 0.85, "charge": -0.88, "angle_from_the_leaving_atom": 86}, {"atoms": "Si3–C5", "group": "CH₃", "length_ang": 1.877, "bond_order": 0.85, "charge": -0.88, "angle_from_the_leaving_atom": 85}, {"atoms": "Si3–F8", "group": "F", "length_ang": 1.809, "bond_order": 0.41, "charge": -0.61, "hydrogen_bonds_accepted": 2, "angle_from_the_leaving_atom": 176}], "other_changing_bonds": [{"atoms": "O6–H28", "length_ang": 1.157, "bond_order": 0.47}, {"atoms": "F9–H28", "length_ang": 1.195, "bond_order": 0.36}], "other_imaginary_modes_counted_as_real_per_cm": ["51i"]}, {"point": "the products' complex", "molecules": "SiC₄H₉F + SiH₄O + F⁻ + 3 H₂O", "free_energy_at_25_C_kJ_per_mol": {"ωB97M-V": 33.8, "PBE0-D3(BJ)": 35.8, "r²SCAN-D4": 29.1, "LC-ωPBE-D3(BJ)": 40.7, "ωB97M-V in C-PCM": 43.4}, "energy_without_thermal_terms_by_ωB97M-V_kJ_per_mol": -36.2, "centre": "Si3", "centre's_charge": 1.62, "centre's_neighbours": [{"atoms": "Si3–O6", "group": "OH(Si), which leaves", "length_ang": 4.195, "bond_order": 0, "charge": -0.93, "hydrogen_bonds_accepted": 1}, {"atoms": "Si3–C2", "group": "CH(C)", "length_ang": 1.854, "bond_order": 0.82, "charge": -0.59}, {"atoms": "Si3–C4", "group": "CH₃", "length_ang": 1.852, "bond_order": 0.85, "charge": -0.92}, {"atoms": "Si3–C5", "group": "CH₃", "length_ang": 1.855, "bond_order": 0.85, "charge": -0.92}, {"atoms": "Si3–F8", "group": "F", "length_ang": 1.66, "bond_order": 0.59, "charge": -0.58, "hydrogen_bonds_accepted": 1}]}], "barrier": {"at_25_C_kJ_per_mol": {"ωB97M-V": 85.1, "PBE0-D3(BJ)": 90.5, "r²SCAN-D4": 80.8, "LC-ωPBE-D3(BJ)": 92.7, "ωB97M-V in C-PCM": 87.2}, "range_over_the_methods_kJ_per_mol": 11.9, "that_range_as_percent_of_ωB97M-V's_barrier": 14, "by_ωB97M-V_it_runs": "from the separate reactants to saddle 1", "its_parts_by_ωB97M-V_kJ_per_mol": {"energy_in_a_vacuum": -13.4, "the_continuum": 26.8, "zero_point_energy": 8.7, "thermal_enthalpy": -5.5, "minus_T_times_entropy": 68.6}, "the_same_rise_by_the_structures'_B3LYP-D4_kJ_per_mol": 98.6}, "rates": [{"celsius": 25, "barrier_by_ωB97M-V_kJ_per_mol": 85.1, "log10_of_the_rate_per_second_with_1_mol_per_L_of_etchant": {"ωB97M-V": -2.1, "PBE0-D3(BJ)": -3.1, "r²SCAN-D4": -1.4, "LC-ωPBE-D3(BJ)": -3.4, "ωB97M-V in C-PCM": -2.5}, "log10_of_the_dilute_rate_constant_from_the_separate_reactants_by_ωB97M-V_L_per_mol_s": -2.1}, {"celsius": 80, "barrier_by_ωB97M-V_kJ_per_mol": 97.3, "log10_of_the_rate_per_second_with_1_mol_per_L_of_etchant": {"ωB97M-V": -1.5, "PBE0-D3(BJ)": -2.3, "r²SCAN-D4": -0.9, "LC-ωPBE-D3(BJ)": -2.7, "ωB97M-V in C-PCM": -1.8}}], "another_path": {"mechanism": "direct: no adduct of the new group was found to lie on the path", "points": ["the reactants' complex", {"point": "saddle 3", "what": "Between the two ends of its descents, Si3–F8 forms, Si3–O6 breaks and H25 moves from F9 to O6.", "unstable_mode_per_cm": "99i", "that_mode_mostly_changes": ["Si3–F8"], "free_energy_at_25_C_kJ_per_mol": {"ωB97M-V": 88.8, "PBE0-D3(BJ)": 95.1, "r²SCAN-D4": 89.1, "LC-ωPBE-D3(BJ)": 93.3, "ωB97M-V in C-PCM": 98.8}, "energy_without_thermal_terms_by_ωB97M-V_kJ_per_mol": 27.9, "centre": "Si3", "centre's_charge": 1.52, "centre's_neighbours": [{"atoms": "Si3–O6", "group": "O(Si), which leaves", "length_ang": 1.782, "bond_order": 0.54, "charge": -0.96, "hydrogen_bonds_accepted": 1}, {"atoms": "Si3–C2", "group": "CH(C)", "length_ang": 1.869, "bond_order": 0.82, "charge": -0.54, "angle_from_the_leaving_atom": 98}, {"atoms": "Si3–C4", "group": "CH₃", "length_ang": 1.864, "bond_order": 0.86, "charge": -0.88, "angle_from_the_leaving_atom": 98}, {"atoms": "Si3–C5", "group": "CH₃", "length_ang": 1.865, "bond_order": 0.86, "charge": -0.89, "angle_from_the_leaving_atom": 98}, {"atoms": "Si3–F8", "group": "F", "length_ang": 2.384, "bond_order": 0.15, "charge": -0.68, "hydrogen_bonds_accepted": 2, "angle_from_the_leaving_atom": 176}], "other_changing_bonds": [{"atoms": "O6–H25", "length_ang": 1.426, "bond_order": 0.24}, {"atoms": "F9–H25", "length_ang": 1.008, "bond_order": 0.57}]}, "the products' complex"], "barrier_at_25_C_kJ_per_mol": {"ωB97M-V": 88.8, "PBE0-D3(BJ)": 95.1, "r²SCAN-D4": 89.1, "LC-ωPBE-D3(BJ)": 93.3, "ωB97M-V in C-PCM": 98.8}}, "net_reaction": {"about": "That bond's reaction with the neutral reagent, between separate molecules in the continuum with no explicit water, each at 1 mol/L but for water, which is pure. Against eight measured equilibria, ωB97M-V's net reactions are 28 kJ/mol (109%) too favourable for the four in which HF replaces a borate's OH, and 6 (47%) off on average for the rest. Against the NBS tables (Wagman et al., J. Phys. Chem. Ref. Data 11, Suppl. 2, 1982), ωB97M-V in SMD hydrates a lone HF 14 kJ/mol (43%) too weakly, and a water 4 kJ/mol (16%) too strongly, which by itself makes the side with HF too high.", "smiles": "C=C[Si](C)(C)O[SiH3] + F >> C=C[Si](C)(C)F + O[SiH3]", "free_energy_at_25_C_kJ_per_mol": {"ωB97M-V": -35.5, "PBE0-D3(BJ)": -32.3, "r²SCAN-D4": -36.8, "LC-ωPBE-D3(BJ)": -31.6, "CCSD(T)": -32.7, "ωB97M-V in C-PCM": -31.7}, "energy_without_thermal_terms_by_ωB97M-V_kJ_per_mol": -29.9}, "starts_in_the_search": 8660, "series": ["Si(CH₃)₂R–OSiH₃, in which what changes is the group R on the centre", "Si(CH=CH₂)(CH₃)₂–OSiH₃ with each etchant"], "structures_ang": {"the separate cluster": ["C 1.241 -2.207 -0.353", "C 0.340 -1.697 0.502", "Si -0.519 -0.058 0.290", "C -0.169 1.046 1.750", "C -2.348 -0.296 0.045", "O 0.083 0.654 -1.090", "Si 1.341 1.527 -1.674", "H 1.537 -1.676 -1.266", "H 1.724 -3.177 -0.188", "H 0.091 -2.290 1.395", "H -0.682 2.016 1.641", "H -0.524 0.575 2.683", "H 0.912 1.236 1.856", "H -2.858 0.675 -0.070", "H -2.552 -0.905 -0.850", "H -2.788 -0.811 0.916", "H 1.604 1.104 -3.071", "H 1.006 2.973 -1.659", "H 2.562 1.310 -0.857"], "the reactants' complex": ["C 1.423 -2.486 0.082", "C 1.878 -1.236 -0.099", "Si 1.207 0.278 0.754", "C 2.481 0.991 1.910", "C 0.625 1.537 -0.482", "O -0.120 -0.215 1.655", "Si -0.430 -0.700 3.203", "F -2.275 2.486 -2.873", "F -3.208 1.835 -0.893", "O -2.376 -0.552 -0.064", "O -0.792 0.485 -3.992", "O -0.967 -1.628 -2.154", "H 0.584 -2.703 0.754", "H 1.862 -3.350 -0.430", "H 2.723 -1.094 -0.790", "H 3.383 1.281 1.345", "H 2.785 0.260 2.677", "H 2.093 1.889 2.418", "H -0.141 1.117 -1.151", "H 1.473 1.873 -1.101", "H 0.200 2.418 0.026", "H 0.551 -1.728 3.629", "H -0.350 0.458 4.127", "H -1.797 -1.267 3.227", "H -2.734 2.170 -1.896", "H -1.644 -0.391 0.563", "H -2.677 0.345 -0.348", "H -1.320 1.205 -3.585", "H -0.839 -0.255 -3.345", "H -1.506 -1.253 -1.411", "H -0.093 -1.772 -1.755"], "saddle 1": ["C -2.171 0.390 0.686", "C -1.504 0.271 -0.473", "Si 0.320 0.659 -0.739", "C 1.613 -0.686 -0.508", "C 0.745 2.119 -1.842", "O 0.592 1.461 0.817", "Si 0.409 2.980 1.388", "F -0.052 -0.408 -2.604", "F -1.484 -3.358 -0.263", "O 0.762 -0.403 2.807", "O -0.858 -2.625 2.342", "O -0.574 -2.793 -2.390", "H -1.689 0.739 1.605", "H -3.234 0.134 0.772", "H -2.072 -0.097 -1.336", "H 1.137 -1.627 -0.186", "H 2.146 -0.890 -1.448", "H 2.347 -0.400 0.260", "H 0.064 2.964 -1.642", "H 1.768 2.466 -1.613", "H 0.689 1.882 -2.912", "H 1.553 3.849 1.001", "H 0.346 2.924 2.871", "H -0.837 3.621 0.888", "H 0.255 -3.276 -2.529", "H 0.721 0.270 2.084", "H 1.690 -0.680 2.832", "H -0.994 -2.775 1.387", "H -0.283 -1.830 2.415", "H -1.064 -3.096 -1.191", "H -0.340 -1.784 -2.477"], "intermediate 1": ["C -1.243 -0.932 -1.292", "C -0.010 -0.718 -0.811", "Si 0.396 0.099 0.831", "C -1.013 0.640 1.948", "C 2.200 0.402 1.259", "O 0.472 -1.596 1.706", "Si -0.113 -3.068 1.276", "F 1.161 -1.458 4.021", "F 0.341 1.774 -0.075", "O -1.992 2.656 -1.180", "O 1.365 1.952 -2.527", "O -1.108 1.724 -3.733", "H -2.141 -0.629 -0.740", "H -1.421 -1.423 -2.257", "H 0.837 -1.055 -1.427", "H -0.716 0.531 3.004", "H -1.334 1.677 1.780", "H -1.880 -0.023 1.793", "H 2.825 -0.330 0.719", "H 2.380 0.242 2.334", "H 2.543 1.411 0.993", "H 0.152 -3.995 2.410", "H 0.560 -3.615 0.070", "H -1.578 -3.058 1.030", "H 0.875 -1.506 3.044", "H -1.820 2.370 -2.103", "H -1.192 2.346 -0.703", "H 1.929 1.177 -2.668", "H 1.049 1.869 -1.594", "H -1.336 0.781 -3.736", "H -0.187 1.755 -3.375"], "saddle 2": ["C -1.639 -0.784 -2.560", "C -1.663 -0.584 -1.233", "Si -0.256 0.140 -0.237", "C 1.328 0.505 -1.172", "C -0.501 0.148 1.624", "O 0.527 -1.769 0.051", "Si 0.187 -3.202 -0.683", "F -0.848 1.842 -0.403", "F 2.452 -1.536 1.382", "O -3.412 2.387 0.336", "O 3.050 1.050 2.027", "O 1.215 3.071 1.051", "H -2.494 -1.199 -3.106", "H -0.756 -0.546 -3.164", "H -2.583 -0.850 -0.693", "H 1.328 1.512 -1.612", "H 1.456 -0.231 -1.981", "H 2.203 0.414 -0.512", "H -1.004 1.062 1.972", "H 0.456 0.056 2.156", "H -1.117 -0.719 1.910", "H 1.080 -4.235 -0.092", "H 0.433 -3.156 -2.146", "H -1.222 -3.602 -0.453", "H 2.781 0.141 1.763", "H -3.645 1.675 0.950", "H -2.486 2.189 0.077", "H 1.477 -1.678 0.706", "H 2.374 1.649 1.652", "H 0.843 3.483 1.846", "H 0.435 2.766 0.545"], "the products' complex": ["C 0.290 -2.569 -0.520", "C 1.221 -2.102 0.328", "Si 0.894 -0.820 1.628", "C -0.814 -0.110 1.532", "C 1.357 -1.420 3.321", "O -0.152 0.524 -2.206", "Si 1.356 0.192 -2.768", "F 1.940 0.429 1.307", "F -0.794 2.734 -1.236", "O -3.165 2.002 -0.457", "O 1.110 3.093 0.536", "O -2.755 -0.429 -1.863", "H -0.739 -2.193 -0.515", "H 0.513 -3.348 -1.259", "H 2.233 -2.526 0.267", "H -1.563 -0.884 1.767", "H -0.929 0.709 2.260", "H -1.028 0.281 0.528", "H 2.395 -1.790 3.341", "H 1.257 -0.615 4.066", "H 0.693 -2.249 3.620", "H 1.337 -1.185 -3.313", "H 2.388 0.285 -1.704", "H 1.739 1.136 -3.855", "H -0.378 1.443 -1.828", "H -2.255 2.323 -0.713", "H -3.106 1.821 0.493", "H 0.382 2.956 -0.125", "H 1.400 2.197 0.775", "H -1.810 -0.251 -2.059", "H -3.017 0.366 -1.348"], "saddle 3": ["C -1.540 1.801 0.422", "C -0.273 1.587 0.034", "Si 0.402 -0.099 -0.407", "C -0.683 -1.227 -1.419", "C 2.253 -0.288 -0.535", "O 0.170 -0.894 1.170", "Si 0.165 -0.240 2.697", "F 0.672 1.101 -2.449", "F 0.156 -3.328 1.193", "O 2.445 2.943 -2.115", "O -1.662 1.960 -3.135", "O -2.016 -3.692 2.940", "H -2.266 0.983 0.509", "H -1.917 2.802 0.665", "H 0.397 2.452 -0.041", "H -0.651 -0.987 -2.489", "H -1.726 -1.148 -1.070", "H -0.368 -2.274 -1.283", "H 2.627 -0.152 -1.558", "H 2.750 0.450 0.117", "H 2.544 -1.290 -0.179", "H 1.090 0.915 2.772", "H 0.625 -1.307 3.618", "H -1.195 0.189 3.098", "H 0.178 -2.321 1.153", "H 2.857 2.750 -1.261", "H 1.758 2.224 -2.231", "H -0.754 1.627 -2.878", "H -2.098 2.109 -2.284", "H -1.274 -3.606 2.311", "H -2.666 -3.042 2.635"]}, "run_times": ["search by a learned potential (OrbMol-v2) plus a model of solvation (31 atoms): 911 s on 32 vCPUs (AMD EPYC).", "convergence of saddles, with the descents to their ends, by B3LYP-D4 in C-PCM water, in PySCF, 6 runs (31 atoms): 493 to 1,616 s each on 8 vCPUs (AMD EPYC, Intel Xeon).", "relaxation of the lowest candidates by B3LYP-D4 in C-PCM water, in PySCF, 3 runs (31 atoms): 467 to 629 s each on 8 vCPUs (AMD EPYC).", "vibrations by B3LYP-D4 in C-PCM water, in PySCF, 7 runs (31 atoms): 571 to 895 s each on 32 vCPUs (AMD EPYC, Intel Xeon).", "def2-TZVPD single points in PySCF, in four functionals in SMD water, and in ωB97M-V also in C-PCM and a vacuum, 9 runs (31 atoms): 529 to 772 s each on 8 vCPUs (AMD EPYC, Intel Xeon).", "search by a learned potential (OrbMol-v2) plus a model of solvation, 3 runs (12 to 19 atoms): 26 to 333 s each on 16 vCPUs (AMD EPYC, Intel Xeon).", "relaxation of the lowest candidates by B3LYP-D4 in C-PCM water, in PySCF, 5 runs (2 to 19 atoms): 12 to 236 s each on 4 vCPUs (AMD EPYC).", "vibrations by B3LYP-D4 in C-PCM water, in PySCF (19 atoms): 203 s on 16 vCPUs (Intel Xeon).", "vibrations by B3LYP-D4 in C-PCM water, in PySCF, 4 runs (2 to 15 atoms): 7 to 281 s each on 4 vCPUs (AMD EPYC, Intel Xeon).", "search by a learned potential (OrbMol-v2) plus a model of solvation, 2 runs (2 to 6 atoms): 11 to 18 s each on 4 vCPUs (AMD EPYC).", "def2-TZVPD single points in PySCF, in four functionals in SMD water, and in ωB97M-V also in C-PCM and a vacuum, 5 runs (2 to 19 atoms): 11 to 569 s each on 4 vCPUs (AMD EPYC, Intel Xeon)."]}